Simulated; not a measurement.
{"formula": "Ga5Al2", "space_group": "C2/c", "property": "orbital make-up of the electronic states", "method": {"name": "r²SCAN, with Löwdin's projections of the states", "program": "our DFT code", "known_error": "In our tests on 61 crystals, our DFT code and VASP agreed within 0.05 eV on a centre and 1 point on a share nine times in ten, but another choice of orbitals often changes a share by 10 to 60% of itself, and typically moves a centre by 0.1 eV, or by 0.3 for an early metal's d and 0.7 for a metal's p."}, "notes": ["Our DFT code projects the states on free atoms' orbitals, made orthogonal by Löwdin's method, and our own script averages over energy, so counts and shares are approximate.", "A shell's centre is the mean energy of the middle 80% of its filled states, over all its element's atoms, and its marks are the means around their 10% and 90% points. Its count includes its share of the bonds, so a formally empty shell has one too.", "Energies are from the Fermi level, and states are counted down to −17 eV. A shell may have gaps between its marks, so its centre is a mean and needn't be a level. Weight in a distant band can pull a mark far out, and the centre too.", "Densities of states are of both spins, and are converged to about 5%, except beside narrow peaks and in dips. Those at the Fermi level are averaged over about 0.1 eV, so beside a steep edge they take in its tail.", "The rest of the states lies in shells that aren't named, such as most elements' outer s, or in no orbital, as between the atoms."], "structure": {"cell": {"a": 11.897, "b": 4.235, "c": 9.992, "beta": 95.49}, "sites": [["Ga", "4e", 0, 0.1176, 0.25], ["Ga", "8f", 0.1403, 0.1259, 0.971], ["Ga", "8f", 0.2146, 0.3677, 0.325], ["Al", "8f", 0.0696, 0.3812, 0.6141]], "relaxed_in": "r²SCAN", "starting_structure": "a calculated one from the Alexandria database"}, "values": {"filled_shells": {"Ga 4s": {"electrons_per_atom": 1.2, "centre_eV": -5.78, "lower_mark_eV": -10.1, "upper_mark_eV": -1.3}, "Ga 4p": {"electrons_per_atom": 1.9, "centre_eV": -4.09, "lower_mark_eV": -9.0, "upper_mark_eV": -0.8}, "Al 3p": {"electrons_per_atom": 1.9, "centre_eV": -4.47, "lower_mark_eV": -9.4, "upper_mark_eV": -0.9}}, "states_at_the_fermi_level_per_eV_per_atom": 0.35, "mean_states_per_eV_per_atom_in_ranges_from_the_fermi_level": {"−1.5 to 0 eV": 0.35, "−0.3 to 0 eV": 0.35, "0 to 0.3 eV": 0.36, "0 to 1.5 eV": 0.37}, "shares_at_the_fermi_level_percent": {"Ga 4p": 53, "Ga 4s": 19, "Al 3p": 17, "the rest": 11}, "states_at_the_fermi_level_per_eV_per_atom_of_its_element": {"Ga 4s": 0.094, "Ga 4p": 0.26, "Al 3p": 0.21}}, "ground_state": {"method": "r²SCAN", "program": "our DFT code", "energy_above_hull_meV_per_atom": 112, "magnetic_order": "none"}, "notes_on_the_results": {"notes": ["Within 1.5 eV of the Fermi level the density of states, per eV and atom and averaged over about 0.1 eV, is highest (0.41) at the upper end of that range. Within 1.5 eV of the Fermi level it is lowest (0.33) at −0.60 eV."]}, "run_times": {"this_property": ["Our DFT code, r²SCAN single point with density of states (14 atoms, 324 k-points, 2,023-point k-mesh for the density of states): 69 s on 16 vCPUs (AMD EPYC)."]}}